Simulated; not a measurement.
{"material": "amorphous Be₀.₅Zr₀.₅O₁.₀₉N₀.₂₇ on monolayer WS₂", "family": "amorphous insulators on monolayer channels", "design": {"channel": "WS2", "host": "Zr", "guest": "Be", "share": 0.5, "nitrogen": 0.2}, "what": "one cell of amorphous Be₀.₅Zr₀.₅O₁.₀₉N₀.₂₇", "formula": "Be25Zr25N14O54", "method": "Quenched from the melt with the learned potential PET-MAD, which also gave the vibrations, and relaxed with its cell in r²SCAN (our DFT code). The gap with vibrations is from one snapshot, so its difference from the gap at rest is noisy. A gap is at Γ. It passes over one filled level for every 20 anions, and up to as many empty ones that are spread over fewer than ten atoms. The optical permittivity is from r²SCAN in VASP.", "check_against_measurements": {"summary": "This method failed its check, against 20 barriers for holes by photoemission on MoS₂ and WS₂ of one or more layers. A change of insulator was 1.31 eV off (root mean square), where 0.5 was allowed and predicting no change gives 1.28. The values were 1.0 eV off, and the worst, one each of TiO₂ and ZnO, 2.5 eV. Three changes of channel on silica were 0.95 eV off, against 0.57. Six conduction edges by internal photoemission were from 0.4 eV too low to 1.4 eV too high. These figures are from before hydrogen was tethered to the anions in the melt. The channel's gap, which the barrier for electrons subtracts, is unchecked, as are the density, the permittivity and the bonds.", "properties": {}}, "caveats": ["By our own rule, a cell is partly crystallised if its cations' strongest Bragg peak is over half a perfect crystal's. Glassy ones have 0.15 to 0.4 of it, and some lie between.", "The hybrid's gaps of these glasses can miss those of real films by about 2 eV either way. Silica's is 9.9 eV against a measured 8.9 (Afanas'ev and Stesmans, 2000)."], "quench_ps": 15.0, "partly_crystallised": false, "density_g_cm3": 4.4, "optical_permittivity_zz": 4.382, "gap_ev": {"r2scan": 3.519, "hse06": 4.434, "dielectric_dependent_pbe0": 5.005, "dielectric_dependent_pbe0_with_vibrations": 4.775}, "cations": {"Be": {"anions_around": 3.6, "median_bond_angstrom": 1.637}, "Zr": {"anions_around": 6.12, "median_bond_angstrom": 2.156}}, "largest_force_left_ev_angstrom": 0.038, "structure_from_learned_potential": {"lattice_angstrom": [[11.063, 0.0, 0.0], [0.0, 11.063, 0.0], [0.0, 0.0, 11.063]], "sites_fractional": [["O", 0.7519, 0.0949, 0.1062], ["O", 0.0837, 0.4599, 0.8108], ["Zr", 0.4783, 0.2086, 0.3692], ["O", 0.7323, 0.5306, 0.3614], ["Be", 0.8956, 0.7923, 0.4796], ["Be", 0.2067, 0.6604, 0.02], ["Be", 0.145, 0.8615, 0.588], ["Be", 0.8577, 0.7064, 0.7352], ["O", 0.592, 0.644, 0.2226], ["Zr", 0.0288, 0.0471, 0.4829], ["O", 0.3375, 0.6689, 0.9588], ["Be", 0.7671, 0.0686, 0.436], ["Zr", 0.5348, 0.5804, 0.3889], ["N", 0.8019, 0.7937, 0.0798], ["Be", 0.9455, 0.1471, 0.934], ["Zr", 0.4635, 0.9146, 0.043], ["Be", 0.999, 0.3604, 0.854], ["O", 0.8845, 0.0742, 0.3369], ["O", 0.1517, 0.7604, 0.1134], ["Be", 0.7548, 0.5756, 0.5017], ["O", 0.0258, 0.2248, 0.847], ["Be", 0.0819, 0.5633, 0.9131], ["O", 0.4183, 0.7311, 0.3924], ["Be", 0.6872, 0.7504, 0.6129], ["O", 0.3897, 0.5129, 0.5046], ["O", 0.8597, 0.2567, 0.6798], ["Be", 0.8409, 0.5498, 0.9341], ["Zr", 0.7801, 0.6485, 0.205], ["O", 0.38, 0.7821, 0.1613], ["O", 0.3085, 0.2431, 0.0135], ["O", 0.1446, 0.8569, 0.7288], ["O", 0.0942, 0.4997, 0.5355], ["O", 0.9605, 0.6005, 0.9831], ["Be", 0.2026, 0.2385, 0.2878], ["O", 0.1982, 0.6607, 0.343], ["O", 0.5547, 0.387, 0.4325], ["N", 0.4, 0.2172, 0.5409], ["O", 0.2199, 0.0775, 0.8003], ["O", 0.2199, 0.8915, 0.3024], ["Be", 0.6114, 0.0963, 0.1577], ["Zr", 0.7077, 0.7777, 0.9033], ["Zr", 0.7561, 0.4111, 0.7382], ["Zr", 0.8054, 0.9246, 0.2288], ["Zr", 0.4965, 0.2694, 0.9405], ["N", 0.8493, 0.7766, 0.3368], ["O", 0.3749, 0.5484, 0.232], ["O", 0.6836, 0.0883, 0.7058], ["O", 0.4463, 0.9399, 0.6057], ["Zr", 0.9739, 0.3698, 0.5401], ["N", 0.635, 0.2265, 0.2489], ["Zr", 0.3534, 0.8987, 0.4618], ["Be", 0.254, 0.8541, 0.1615], ["Zr", 0.2367, 0.6041, 0.5136], ["N", 0.0797, 0.2177, 0.5868], ["O", 0.6303, 0.6489, 0.531], ["O", 0.8335, 0.7307, 0.5938], ["O", 0.6908, 0.965, 0.3835], ["O", 0.2897, 0.3507, 0.7109], ["Zr", 0.1795, 0.1039, 0.9757], ["Be", 0.1035, 0.9739, 0.7887], ["O", 0.7043, 0.1974, 0.4848], ["Zr", 0.9804, 0.1959, 0.2311], ["O", 0.4469, 0.4381, 0.0217], ["Be", 0.2035, 0.0195, 0.248], ["O", 0.1303, 0.6986, 0.8957], ["O", 0.5941, 0.949, 0.1831], ["N", 0.1253, 0.1194, 0.3213], ["O", 0.7805, 0.6012, 0.8085], ["O", 0.6703, 0.2937, 0.9984], ["Zr", 0.0116, 0.4682, 0.131], ["O", 0.6326, 0.9618, 0.9346], ["N", 0.1188, 0.3409, 0.2181], ["N", 0.3456, 0.2433, 0.2509], ["Zr", 0.7277, 0.3357, 0.3658], ["Be", 0.7274, 0.2389, 0.1262], ["O", 0.0783, 0.9559, 0.9317], ["O", 0.2098, 0.0033, 0.5428], ["Be", 0.7382, 0.046, 0.9757], ["O", 0.2664, 0.5866, 0.7122], ["O", 0.5562, 0.7502, 0.0], ["N", 0.1675, 0.51, 0.0424], ["O", 0.0152, 0.1527, 0.0565], ["Zr", 0.2753, 0.7512, 0.7951], ["Be", 0.9925, 0.1805, 0.7105], ["Be", 0.3304, 0.6853, 0.2814], ["Zr", 0.2879, 0.3999, 0.1346], ["Be", 0.7619, 0.1618, 0.6107], ["Be", 0.5732, 0.9625, 0.3195], ["Be", 0.3639, 0.1486, 0.1277], ["O", 0.7515, 0.5309, 0.049], ["O", 0.8481, 0.3322, 0.1427], ["N", 0.8861, 0.8129, 0.8339], ["Zr", 0.4479, 0.3723, 0.6126], ["Be", 0.2097, 0.462, 0.7473], ["O", 0.4013, 0.8924, 0.8658], ["N", 0.6625, 0.8393, 0.7256], ["Zr", 0.0514, 0.7753, 0.2976], ["N", 0.2813, 0.0114, 0.1103], ["N", 0.0314, 0.8524, 0.4813], ["O", 0.5777, 0.3792, 0.7483], ["O", 0.9873, 0.9082, 0.1763], ["O", 0.0019, 0.0343, 0.7069], ["Be", 0.7736, 0.3903, 0.0236], ["Zr", 0.9887, 0.8068, 0.9998], ["O", 0.8422, 0.0693, 0.8907], ["O", 0.8459, 0.0432, 0.5546], ["O", 0.4546, 0.0199, 0.3619], ["Zr", 0.4672, 0.6157, 0.0777], ["O", 0.2615, 0.7738, 0.5726], ["O", 0.8686, 0.4015, 0.9014], ["Zr", 0.8276, 0.9667, 0.731], ["Zr", 0.2497, 0.1695, 0.645], ["Zr", 0.5344, 0.9881, 0.7525], ["O", 0.4967, 0.1207, 0.0682], ["O", 0.9669, 0.6019, 0.2356], ["O", 0.9158, 0.3143, 0.3789], ["O", 0.4644, 0.1563, 0.8106], ["N", 0.8106, 0.464, 0.5777]]}, "structure_after_r2scan": {"lattice_angstrom": [[11.178, -0.121, -0.123], [-0.121, 10.965, -0.2], [-0.123, -0.2, 10.987]], "sites_fractional": [["O", 0.7534, 0.0968, 0.1125], ["O", 0.0737, 0.4577, 0.7946], ["Zr", 0.4792, 0.2113, 0.3707], ["O", 0.7318, 0.536, 0.3631], ["Be", 0.8964, 0.7861, 0.4775], ["Be", 0.2046, 0.659, 0.015], ["Be", 0.1489, 0.861, 0.5867], ["Be", 0.8529, 0.7006, 0.7325], ["O", 0.5921, 0.642, 0.2203], ["Zr", 0.0291, 0.0452, 0.4866], ["O", 0.3338, 0.6713, 0.9568], ["Be", 0.7697, 0.068, 0.4377], ["Zr", 0.532, 0.5796, 0.3858], ["N", 0.7996, 0.7885, 0.0772], ["Be", 0.9473, 0.1501, 0.9411], ["Zr", 0.4612, 0.9147, 0.0418], ["Be", 0.9931, 0.3577, 0.8473], ["O", 0.8878, 0.0725, 0.3422], ["O", 0.1514, 0.7603, 0.1106], ["Be", 0.756, 0.5811, 0.5093], ["O", 0.0282, 0.2245, 0.8555], ["Be", 0.0768, 0.5603, 0.9062], ["O", 0.4222, 0.7348, 0.3919], ["Be", 0.6832, 0.7495, 0.6107], ["O", 0.3826, 0.5117, 0.493], ["O", 0.8678, 0.2577, 0.6842], ["Be", 0.8395, 0.5485, 0.9328], ["Zr", 0.7776, 0.6417, 0.2045], ["O", 0.3789, 0.7842, 0.1632], ["O", 0.311, 0.2398, 0.0159], ["O", 0.1436, 0.8534, 0.727], ["O", 0.0917, 0.5022, 0.5293], ["O", 0.9606, 0.6001, 0.9802], ["Be", 0.2064, 0.2451, 0.2923], ["O", 0.2008, 0.6641, 0.3369], ["O", 0.5562, 0.39, 0.441], ["N", 0.3967, 0.223, 0.5394], ["O", 0.218, 0.0769, 0.8045], ["O", 0.2203, 0.8971, 0.303], ["Be", 0.613, 0.0981, 0.1603], ["Zr", 0.7051, 0.7802, 0.9033], ["Zr", 0.7527, 0.4086, 0.7349], ["Zr", 0.8047, 0.9219, 0.2275], ["Zr", 0.4959, 0.2684, 0.9462], ["N", 0.8492, 0.7776, 0.334], ["O", 0.3747, 0.5509, 0.2295], ["O", 0.688, 0.0929, 0.7111], ["O", 0.4462, 0.9561, 0.6027], ["Zr", 0.9764, 0.3695, 0.5495], ["N", 0.6389, 0.2302, 0.2542], ["Zr", 0.3531, 0.9012, 0.4584], ["Be", 0.2545, 0.8564, 0.1613], ["Zr", 0.2345, 0.6049, 0.5065], ["N", 0.0826, 0.2152, 0.5928], ["O", 0.6227, 0.6432, 0.536], ["O", 0.8277, 0.7174, 0.5865], ["O", 0.6913, 0.9634, 0.3814], ["O", 0.2892, 0.3519, 0.7162], ["Zr", 0.1771, 0.1026, 0.9801], ["Be", 0.1036, 0.9711, 0.7892], ["O", 0.7099, 0.196, 0.4908], ["Zr", 0.9819, 0.197, 0.239], ["O", 0.4458, 0.4387, 0.0184], ["Be", 0.2055, 0.0246, 0.2497], ["O", 0.1283, 0.6946, 0.8902], ["O", 0.5942, 0.9496, 0.1799], ["N", 0.1271, 0.1243, 0.3238], ["O", 0.7784, 0.5969, 0.8056], ["O", 0.6711, 0.2882, 0.0015], ["Zr", 0.0142, 0.4652, 0.1289], ["O", 0.6328, 0.964, 0.9357], ["N", 0.1224, 0.3476, 0.2227], ["N", 0.3468, 0.247, 0.2518], ["Zr", 0.7304, 0.3417, 0.382], ["Be", 0.731, 0.2424, 0.1325], ["O", 0.0779, 0.9523, 0.9314], ["O", 0.2089, 0.0015, 0.5445], ["Be", 0.738, 0.0516, 0.9788], ["O", 0.2664, 0.5837, 0.706], ["O", 0.5542, 0.7486, 0.9949], ["N", 0.1654, 0.5039, 0.0333], ["O", 0.017, 0.1502, 0.0638], ["Zr", 0.2732, 0.7509, 0.7926], ["Be", 0.9988, 0.1775, 0.7151], ["Be", 0.3322, 0.6882, 0.2789], ["Zr", 0.285, 0.3999, 0.1332], ["Be", 0.7672, 0.16, 0.6153], ["Be", 0.5732, 0.9611, 0.3175], ["Be", 0.3648, 0.1484, 0.1292], ["O", 0.7522, 0.5269, 0.044], ["O", 0.8543, 0.3332, 0.1389], ["N", 0.8829, 0.8112, 0.8322], ["Zr", 0.4415, 0.3835, 0.6137], ["Be", 0.2054, 0.4611, 0.743], ["O", 0.4039, 0.8923, 0.8609], ["N", 0.6623, 0.8411, 0.7226], ["Zr", 0.0514, 0.7757, 0.2943], ["N", 0.2817, 0.0106, 0.112], ["N", 0.0324, 0.8468, 0.4826], ["O", 0.5768, 0.3855, 0.745], ["O", 0.9874, 0.9062, 0.1766], ["O", 0.0021, 0.0309, 0.71], ["Be", 0.777, 0.3859, 0.02], ["Zr", 0.9881, 0.8029, 0.9972], ["O", 0.8428, 0.0705, 0.8968], ["O", 0.8462, 0.0393, 0.5575], ["O", 0.4571, 0.0198, 0.3594], ["Zr", 0.464, 0.6181, 0.0748], ["O", 0.2672, 0.776, 0.5727], ["O", 0.867, 0.3985, 0.8988], ["Zr", 0.8277, 0.9676, 0.7336], ["Zr", 0.2559, 0.1677, 0.6505], ["Zr", 0.5381, 0.9914, 0.7519], ["O", 0.4958, 0.1197, 0.0709], ["O", 0.9679, 0.6028, 0.2331], ["O", 0.9169, 0.3163, 0.3835], ["O", 0.4612, 0.1593, 0.8067], ["N", 0.8059, 0.4569, 0.5724]]}, "run_times": ["r²SCAN and HSE06 on the channel in our DFT code, 2 runs (3 to 12 atoms): 22 to 28 s each on 16 vCPUs (AMD EPYC, Intel Xeon).", "melt, quench and vibrations of the glass with PET-MAD, 6 runs (118 atoms): 1,727 to 2,788 s each on 4 vCPUs (AMD EPYC).", "r²SCAN relaxation of the glass in our DFT code, 6 runs (118 atoms): 115 to 285 s each on 16 vCPUs (AMD EPYC, Intel Xeon).", "levels of the glass in our DFT code, once with HSE06 and twice with dielectric-dependent PBE0, 6 runs (118 atoms): 166 to 316 s each on 16 vCPUs (AMD EPYC, Intel Xeon).", "melt and quench of the film with PET-MAD, 16 runs (144 atoms): 1,504 to 3,617 s each on 4 vCPUs (AMD EPYC, Intel Xeon).", "relaxation of the sheet on the film with PET-MAD and D3, 16 runs (180 atoms): 311 to 709 s each on 4 vCPUs (AMD EPYC, Intel Xeon).", "r²SCAN+rVV10 relaxation of the stack in our DFT code, 16 runs (180 atoms): 58 to 144 s each on 16 vCPUs (AMD EPYC, Intel Xeon)."]}